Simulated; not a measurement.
{"formula": "CaCoOS", "space_group": "P6_3mc", "property": "lattice thermal conductivity", "of": {"temperature_K": 600}, "method": {"name": "the phonons' Boltzmann equation with three-phonon, four-phonon and isotope scattering but none by spins, and wave-like tunnelling between branches, on forces from r²SCAN", "program": "The DFT code, phono3py 4.13 and FourPhonon 1.3, with our own scripts for the force constants", "known_error": "In our test of r²SCAN near 300 K on 44 crystals that are bonded in three dimensions, it lay typically 13% above single crystals' measured values and 50% above polycrystals', and one in ten was off by a factor of 2. None of those was a metal or a magnet, or held hydrogen."}, "notes": ["The crystal is taken as perfectly ordered, and any mixing of its elements on one kind of site, as in a solid solution, would usually lower the conductivity, and greatly if their masses differ widely.", "The conductivity is a mean over directions, for the perfect lattice as it is at 0 K, whether or not that survives to this temperature.", "The force constants were fitted to the forces in 28 randomly displaced supercells, with Born charges found by perturbation theory with PBEsol+U, on the crystal as relaxed in that, with a U of 3.32 eV on Co.", "The strongest bonds set the cubic forces' share, which says little of a loosely held atom.", "The carriers' medians are weighted by the heat that each mode carries, and that of the free path needn't be the product of the other two. These medians follow whichever modes still carry the heat, so more scattering can raise them.", "Branches are counted from the lowest at each wavevector.", "The phonons' mesh has 1,445 wavevectors, and a listed mode's share of the heat is that of all its equivalent wavevectors together. The modes nearest Γ also stand for the longer waves that the mesh misses, so their shares, and those of the lowest frequencies, depend on the mesh. The four-phonon rates are sampled at random, so the lifetime and share of a mode that is scattered mostly that way can be far off.", "Tunnelling between branches is in the conductivity, and is left out of the shares of the heat and of the medians.", "The grains' walls are taken to scatter every phonon. The values by axis within one grain have the bulk crystal's tunnelling.", "The heat capacity and the diffusivity too are the vibrations' alone.", "Wavevectors q are in the reciprocal axes of the conventional cell.", "The remaining notes are on the crystal's structure and ground state.", "r²SCAN can choose the wrong magnetic order, or give one to a crystal that really has none."], "caution": "The crystal's structure or ground state is in some doubt; see the notes after the results.", "structure": {"cell": {"a": 3.744, "c": 10.954}, "sites": [["Ca", "2b", "1/3", "2/3", 0], ["Co", "2a", 0, 0, 0.2341], ["O", "2a", 0, 0, 0.0641], ["S", "2b", "1/3", "2/3", 0.307]], "relaxed_in": "r²SCAN", "starting_structure": "a calculated one from the Open Quantum Materials Database"}, "values": {"conductivity_W_per_m_K": 4.2, "conductivity_by_axis_W_per_m_K": {"a": 4.8, "b": 4.8, "c": 3.1}, "isotopically_pure_conductivity_W_per_m_K": 4.2, "conductivity_in_100_nm_grains_W_per_m_K": 3.3, "conductivity_by_axis_within_one_100_nm_grain_W_per_m_K": {"a": 3.8, "b": 3.8, "c": 2.3}, "frequency_below_which_heat_is_carried_in_100_nm_grains_cm-1": {"50%": 97, "90%": 213}, "percent_of_heat_by_the_lowest_three_branches_in_100_nm_grains": 51, "lattice_thermal_diffusivity_mm2_per_s": 1.8, "isochoric_heat_capacity_MJ_per_m3_K": 2.39, "heat_carriers": {"median_free_path_nm": 11, "median_speed_km_per_s": 2.9, "median_lifetime_ps": 3.6, "percent_of_heat_capacity_that_carries_half_the_heat": 2.0}, "frequency_below_which_heat_is_carried_cm-1": {"50%": 79, "90%": 191}, "percent_of_heat_by_frequency_cm-1": {"0 to 50": 32, "50 to 100": 30, "100 to 150": 19, "150 to 200": 10, "200 to 250": 2, "250 to 300": 3, "over 300": 4}, "percent_of_heat_by_branch": {"1": 24, "2": 17, "3": 19, "4": 6, "5": 8, "6": 3, "7 to 24": 23}, "modes_that_carry_the_most_heat": [{"branch": 1, "at": "q = (1/17, 0, 0)", "equivalent_wavevectors": 6, "frequency_cm-1": 20, "speed_km_per_s": 3.2, "lifetime_ps": 75, "percent_of_heat": 4.3}, {"branch": 1, "at": "q = (1/17, 0, 1/5)", "equivalent_wavevectors": 12, "frequency_cm-1": 24, "speed_km_per_s": 2.9, "lifetime_ps": 49, "percent_of_heat": 4.2}, {"branch": 3, "at": "q = (1/17, 0, 0)", "equivalent_wavevectors": 6, "frequency_cm-1": 36, "speed_km_per_s": 5.9, "lifetime_ps": 18, "percent_of_heat": 3.6}, {"branch": 3, "at": "q = (1/17, 0, 1/5)", "equivalent_wavevectors": 12, "frequency_cm-1": 50, "speed_km_per_s": 5.8, "lifetime_ps": 9.5, "percent_of_heat": 3.2}, {"branch": 2, "at": "q = (1/17, 0, 1/5)", "equivalent_wavevectors": 12, "frequency_cm-1": 28, "speed_km_per_s": 3.2, "lifetime_ps": 19, "percent_of_heat": 2.0}, {"branch": 2, "at": "q = (1/17, 0, 0)", "equivalent_wavevectors": 6, "frequency_cm-1": 20, "speed_km_per_s": 3.3, "lifetime_ps": 29, "percent_of_heat": 1.8}, {"branch": 1, "at": "q = (1/17, 1/17, 1/5)", "equivalent_wavevectors": 12, "frequency_cm-1": 34, "speed_km_per_s": 2.9, "lifetime_ps": 18, "percent_of_heat": 1.2}, {"branch": 3, "at": "q = (0, 0, 1/5)", "equivalent_wavevectors": 2, "frequency_cm-1": 32, "speed_km_per_s": 5.2, "lifetime_ps": 22, "percent_of_heat": 1.2}], "heat_capacity_weighted_anharmonic_linewidth_percent_of_frequency": 3.1, "cubic_forces_at_classical_thermal_displacements_percent_of_harmonic": 29, "four_phonon_percent_of_heat_carrying_phonons_scattering": 16, "tunnelling_percent_of_conductivity": 4}, "ground_state": {"method": "r²SCAN", "program": "dft", "energy_above_hull_meV_per_atom": 0, "magnetic_order": "antiferromagnetic"}, "notes_on_the_results": {"notes": ["The forces are those of the antiferromagnetic state that was calculated, at 0 K. Its spins then have less symmetry than the crystal, so the fit averages the force constants over their domains, and misses the harmonic forces by 2.3%. Heat that the spins carry is left out, and so is their scattering of phonons. That scattering would lower the lattice's part, above all where the spins are disordered. In our test at 300 K, MnF₂, MnO and MnTe, and NiO and Fe₂O₃ with a U, came out at 0.7 to 1.4 times their measured conductivities, but Cr₂O₃ at 3.4 times.", "The conductivity would be 21% higher without four-phonon scattering, and 3% lower in the relaxation-time approximation.", "Our own correction for the longest sound waves, which phono3py's mesh samples poorly, gives 9% of the conductivity.", "Tunnelling isn't calculated again for the mean values without four-phonon scattering, with one isotope of each element and in grains, but is held at 0.16 W/(m K).", "By the fitted force constants, the lowest optical mode at Γ is 80 cm⁻¹, moving the atoms mostly perpendicular to c, with 61% of its kinetic energy on Co and 28% on S; and the lowest mode of the waves that double the cell, at A, is 48 cm⁻¹, moving the atoms mostly perpendicular to c, with 43% of its kinetic energy on Co, 26% on Ca and 22% on S.", "A separate calculation of its harmonic spectrum, by frozen waves, found no imaginary mode at its own wavevectors.", "The remaining notes are on the crystal's structure and ground state.", "A non-collinear magnetic order, of which none was calculated, is likely to be lower.", "Without a U, the gap in r²SCAN of a compound with moments on an open d shell can be several times too narrow."]}, "run_times": {"this_property": ["Drawing of randomly displaced supercells: 2 s on 4 vCPUs (AMD EPYC).", "r²SCAN single point, 32 runs (spin-polarised): from 67 s (128 atoms, 3 k-points) to 7.4 min (160 atoms, 9 k-points) on 16 vCPUs (AMD EPYC), summing to 86 min.", "PBEsol+U single point, 2 runs (32 atoms, 24 k-points, spin-polarised): 47 to 53 s each on 4 vCPUs (AMD EPYC).", "PBEsol+U single point (32 atoms, 90 k-points, spin-polarised): 29 s on 16 vCPUs (AMD EPYC).", "PBEsol+U search for the lowest filling of the orbitals (32 atoms, 8 k-points, spin-polarised, light settings): 25 s on 4 vCPUs (AMD EPYC).", "PBEsol+U relaxation (32 atoms, 24 k-points, spin-polarised, 6 steps): 28 s on 16 vCPUs (AMD EPYC).", "PBEsol+U single point with band energies, 3 runs (32 atoms, 90 k-points, spin-polarised): from 45 s (bands at 7 k-points) to 91 s (bands at 45 k-points) on 16 vCPUs (AMD EPYC), summing to 3.1 min.", "PBEsol+U DFPT permittivity and Born charges with their ground state (32 atoms, 36 k-points, 144-point k-mesh for the field's response in a reduced basis, spin-polarised): 13 min on 16 vCPUs (AMD EPYC).", "phono3py and FourPhonon, phonon Boltzmann transport with three-phonon scattering and randomly sampled four-phonon processes, after a fit of force constants to given forces (8 atoms, 1,445 three-phonon q-points): 2.5 min on 16 vCPUs (Intel Xeon).", "Together these used 28 vCPU-hours."]}}